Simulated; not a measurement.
{"formula": "Eu3Sb4S9", "space_group": "Pnma", "property": "relaxed structure and ground state", "method": {"name": "LDA", "program": "dft", "in_general": "The crystal is relaxed with density functional theory in a plane-wave PAW code, using LDA, the local density approximation, with spin. DFT starts from a learned potential's guess (PET-MAD or PET-OMat) where that lies near the starting structure, and from the starting structure too where the guess goes far. A few collinear magnetic orders are tried wherever a moment survives, and the relaxation keeps the starting symmetry unless such an order lowers it. All this is at 0 K, for perfectly ordered crystals, without zero-point energy, spin–orbit coupling, a Hubbard U or long-range dispersion forces.", "caveats": ["The ground state's runs didn't search the filling of the open d or f shell, so a state of lower energy, perhaps with a gap, may have been missed.", "Its PAW files were made for PBE, and in tests two programs' LDA formation energies typically differed by 0.01 eV per atom, and by 0.02 in oxides."]}, "caution": "Some of these results are doubtful; see the notes after them.", "structure": {"cell": {"a": 15.799, "b": 3.927, "c": 23}, "sites": [["Eu", "4c", 0.0556, 0.25, 0.2319], ["Eu", "4c", 0.1261, 0.25, 0.056], ["Eu", "4c", 0.3257, 0.25, 0.1753], ["Sb", "4c", 0.0917, 0.25, 0.8973], ["Sb", "4c", 0.1587, 0.25, 0.503], ["Sb", "4c", 0.2524, 0.25, 0.8229], ["Sb", "4c", 0.4664, 0.25, 0.8953], ["S", "4c", 0.0404, 0.25, 0.6992], ["S", "4c", 0.1356, 0.25, 0.3463], ["S", "4c", 0.2461, 0.25, 0.5919], ["S", "4c", 0.2537, 0.25, 0.9643], ["S", "4c", 0.2984, 0.25, 0.7215], ["S", "4c", 0.3672, 0.25, 0.3018], ["S", "4c", 0.435, 0.25, 0.0698], ["S", "4c", 0.4409, 0.25, 0.4678], ["S", "4c", 0.4443, 0.25, 0.6369]], "relaxed_in": "LDA", "starting_structure": "a measured one from the Crystallography Open Database", "before_relaxation": {"space_group": "Pnma", "cell": {"a": 16.495, "b": 4.031, "c": 23.843}, "sites": [["Eu", "4c", 0.057, 0.25, 0.2335], ["Eu", "4c", 0.1222, 0.25, 0.0543], ["Eu", "4c", 0.3259, 0.25, 0.1731], ["Sb", "4c", 0.0879, 0.25, 0.8936], ["Sb", "4c", 0.1681, 0.25, 0.5052], ["Sb", "4c", 0.2542, 0.25, 0.8208], ["Sb", "4c", 0.4714, 0.25, 0.894], ["S", "4c", 0.0394, 0.25, 0.6956], ["S", "4c", 0.1372, 0.25, 0.3486], ["S", "4c", 0.2498, 0.25, 0.59], ["S", "4c", 0.2533, 0.25, 0.9647], ["S", "4c", 0.2971, 0.25, 0.7237], ["S", "4c", 0.3653, 0.25, 0.3006], ["S", "4c", 0.4369, 0.25, 0.0672], ["S", "4c", 0.4384, 0.25, 0.4635], ["S", "4c", 0.4481, 0.25, 0.6381]]}}, "values": {"volume_Å3_per_atom": 22.3, "density_g_per_cm3": 5.73, "formation_energy_eV_per_atom": -1.072, "band_gap_eV": 0.0, "magnetic_order": "ferromagnetic", "net_spin_moment_μB_per_formula_unit": 20.59, "largest_atomic_spin_moment_μB": 6.66}, "measured": ["Measured at an unlisted temperature: a = 16.495 Å, b = 4.031 Å and c = 23.843 Å (Lemoine et al., Acta Crystallographica B 37, 1281, 1981; COD 2107038). The relaxed volume is 10.0% smaller. In the measured cell, the relaxed fractional coordinates put every atom within 0.17 Å of its measured place."], "notes_on_the_results": {"notes": ["Relaxed Eu₃Sb₄S₉: space group Pnma, 64 atoms in the primitive cell, 22.30 Å³ per atom, 5.73 g/cm³", "Neighbours: Eu1, Eu2 and Eu3 have 8 S at 2.92 to 3.08 Å. Sb1 has 6 S (3 at 2.46 to 2.60 and 3 at 2.99 to 3.02 Å) and 1 Sb at 3.06 Å. Sb2 has 5 S (1 at 2.47, 2 at 2.56 and 2 at 2.90 Å). Sb3 has 6 S (5 at 2.44 to 2.77 and 1 at 3.25 Å) and 1 Sb at 3.06 Å. Sb4 has 5 S (1 at 2.47, 2 at 2.63 and 2 at 2.78 Å) [SbS₅ square pyramid]. S1, S3, S5 and S9 have 1 Sb at 2.44 to 2.47 Å and 4 Eu at 2.93 to 3.04 Å. S2 has 4 Sb (2 at 2.70 and 2 at 2.78 Å) and 1 Eu at 2.92 Å. S4 has 4 Sb (2 at 2.56, 1 at 2.99 and 1 at 3.25 Å, the nearest two 100° apart) and 1 Eu at 2.92 Å. S6 has 4 Sb (2 at 2.77 and 2 at 3.02 Å) and 2 Eu at 2.98 and 3.08 Å. S7 has 4 Sb (2 at 2.63 and 2 at 2.90 Å) and 1 Eu at 2.98 Å. S8 has 2 Sb at 2.60 Å (98° apart) and 3 Eu (1 at 2.98 and 2 at 3.01 Å). The shortest Eu–Sb distance is 3.69 Å and Eu–Eu 3.93 Å.", "DFT ends in this structure both from the starting structure and from a learned potential's guess.", "Formation energy: −1.072 eV per atom, from bcc Eu (space group Im-3m, antiferromagnetic in LDA), rhombohedral Sb (space group R-3m) and orthorhombic S₈ (space group Fddd).", "Magnetism: undecided, since the lowest states are too close to rank with confidence. One has opposed spins and no net moment, and the results here are for another, which is ferromagnetic, with a net moment of 20.59 μB per formula unit (μ₀M = 0.673 T). The pairs that S bridges at over 140° are Eu–S–Eu at 5.75 Å (152 to 157°) and 5.94 Å (163°). The moments within atomic spheres, whose radii are about 0.4 of each atom's shortest bond and so grow with it, are Eu1 6.66, Eu2 6.66, Eu3 6.65, S1 −0.03 μB.", "This is the lowest state found from 51 collinear starts. On the structure relaxed from parallel spins, rougher runs with fewer k-points give the states these energies in meV per Eu, by the share of pairs that are opposed: parallel, 0; none of Eu1–Eu1 at 3.93 Å, none of Eu2–Eu3 at 4.18 Å, none of Eu1–Eu2 at 4.20 Å, none of Eu1–Eu3 at 4.21 Å, all of Eu2–Eu2 at 5.13 Å, none of Eu2–Eu3 at 5.74 Å, none of Eu1–Eu2 at 5.75 Å and none of Eu1–Eu3 at 5.76 Å, +1.4; none of Eu1–Eu1 at 3.93 Å, none of Eu2–Eu3 at 4.18 Å, none of Eu1–Eu2 at 4.20 Å, half of Eu1–Eu3 at 4.21 Å, half of Eu2–Eu2 at 5.13 Å, none of Eu2–Eu3 at 5.74 Å, none of Eu1–Eu2 at 5.75 Å and half of Eu1–Eu3 at 5.76 Å, +2.7; all of Eu1–Eu1 at 3.93 Å, none of Eu2–Eu3 at 4.18 Å, none of Eu1–Eu2 at 4.20 Å, none of Eu1–Eu3 at 4.21 Å, half of Eu2–Eu2 at 5.13 Å, all of Eu2–Eu3 at 5.74 Å, all of Eu1–Eu2 at 5.75 Å and all of Eu1–Eu3 at 5.76 Å, +12.9. With the full k-points, and relaxed only where that promised a gain, the best other state lies 1.3 meV per Eu higher. The list leaves out further states, from +3.2 up.", "Band gap (LDA): none, as the valence and conduction bands overlap, by at least 0.42 eV. The density of states at the Fermi level, averaged over about 0.1 eV, is 0.78 per eV per atom. Its spin polarisation is 87%, in favour of the majority spin. But LDA puts europium's filled 4f states too high, which often closes a gap, and makes what is said of the two spins unreliable. The electrons here nearly fill whole bands, so the real crystal may well be a semiconductor."], "on_the_method": {"caveats": ["The density of states at the Fermi level, averaged over about 0.1 eV, is 0.78 per eV per atom. Its spin polarisation is 87%, in favour of the majority spin. But LDA puts europium's filled 4f states too high, which often closes a gap, and makes what is said of the two spins unreliable."]}}, "run_times": {"this_calculation": ["The learned potential PET-OMat, first guess at the structure, which DFT may not use (64 atoms): 12 s on 4 vCPUs (AMD EPYC).", "LDA single point, 58 runs (spin-polarised): from 34 s (64 atoms, 28 k-points, light settings) to 23 min (64 atoms, 84 k-points) on 16 vCPUs, summing to 2.0 h.", "LDA relaxation, 2 runs (64 atoms, spin-polarised): 59 s (10 k-points, 6 steps) and 4.5 min (28 k-points, 8 steps) on 16 vCPUs.", "LDA single point with band energies (64 atoms, 84 k-points, bands at 54 k-points, spin-polarised): 4.1 min on 16 vCPUs (AMD EPYC).", "Together these used 35 vCPU-hours."]}}